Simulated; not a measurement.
{"step": "SiHCl3* → SiHCl2* + Cl*", "face": "MnP-type RhSi(011)", "about": "Part of a network of reactions for the thermal atomic layer deposition of RhSi on itself. The slab was cut from the crystal at rev-vdW-DF2's lattice (a = 5.570, b = 3.107, c = 6.393 Å), and is 7.0 Å thick, with its lowest 50% of atoms held and Si outermost. In rev-vdW-DF2 it had the lowest surface energy of 38 endings of 9 low-index faces that aren't polar, each in its smallest cell, at chemical potentials midway between those of the film's equilibria with its two neighbouring solids. In rev-vdW-DF2's tests of this slab with Cl, CO and an adatom, a finer k-mesh than the energies' moved an energy of adsorption by up to 0.02 eV (1.2%), and more held layers by 0.05 eV (3.8%), where the percentages are of those energies' mean size. The film is taken to be this form of the crystal, though it may grow in another, or be amorphous.", "method": "Plane-wave PAW DFT in our DFT code. rev-vdW-DF2 made the structures and vibrations, from starts that learned potentials proposed, and r²SCAN+rVV10, optB88-vdW and RPBE are single points on those structures. optB88-vdW is close kin to rev-vdW-DF2, so their agreement shows little, and RPBE has no dispersion, so it binds large fragments too weakly. A star marks what is adsorbed. Each fragment is alone in its cell on a clean face, where a film that grows is crowded and rough. Energies are electronic, with no zero-point energy unless they say so. The slab is Rh48Si48, with its lowest 48 atoms held, in a cell of 1.58 nm² by 25 Å, with a dipole correction. Its k-mesh is 2×2 shifted for structures and 2×2 shifted for energies, which are extrapolated from a Gaussian smearing of 0.2 eV. Each energy had a search for lower electronic states. rev-vdW-DF2's also tested for a magnet, and the other methods have spin only where it found one. Wavenumbers are with the slab held still, so by the reduced mass the stretch of a bond to one of its atoms is too low, by up to about half where that atom is much the lighter. Reactants and products are each at their lowest found, and apart, from runs that aren't among those timed here. For a metal complex that any cycle doses, a whole silane, H2, O2, O3 and N2O, that is only among the forms in which it lands from the gas. Free molecules and solids were relaxed in rev-vdW-DF2 too, in cells and meshes of their own, and each method has one cutoff for them and the slab. Atoms count as bonded within 1.22 times the sum of their covalent radii plus 0.1 Å, and hollows of different stacking aren't told apart.", "search": "The learned potential PET-MAD began 36 scans and 80 guesses with the bonds half made, and refined the lowest. Another learned potential climbed from 32 copies of the lowest tops. DFT tried 1 of the lowest paths, and a lower one may exist. Moves between sites and conformers are taken to be faster than the step. One calculator jumped between all these structures, which is the likely cause of any warning on its trajectory's energy.", "known_errors": ["Against 15 barriers of small molecules on Ru, Rh, Ir and NiAl, derived from measurements (three are those of functionals that match molecular beams, one of them RPBE), the mean absolute error was 0.41 eV (46% of the mean size) in rev-vdW-DF2, 0.50 (55%) in r²SCAN+rVV10, 0.35 (39%) in optB88-vdW and 0.16 (18%) in RPBE. On average rev-vdW-DF2 put the 7 from the gas 0.56 eV (77%) too low, the 5 splittings on the surface 0.29 eV (31%) too low and the 3 recombinations 0.28 eV (22%) too high. In rev-vdW-DF2, 29 differences between them of over 0.2 eV (0.87 on average) were 58% off, and 86% had the right sign. So rev-vdW-DF2 missed our pass mark (0.2 eV and 25%, with differences under 50% off and 85% right in sign). RPBE met it. Trends between faces are barely tested. No measured case had a halogen, a precursor or a large ligand, or was on Mo or a silicide.", "A random 162 steps were searched again on PET-MAD alone, about three times as hard and from another seed. In rev-vdW-DF2 its top was over 0.1 eV lower (about 14% of a typical barrier) in 24, and that much higher in 11. Only 10 of the lower ones were converged saddles that lead to the products, and those were at most 0.5 eV lower.", "As a test of the program alone, VASP made r²SCAN+rVV10 single points on the same structures for 1099 steps of smaller fragments without spin. Its barriers differed from our DFT code's by a mean 0.004 eV (0.6% of their mean size), and by at most 0.03."], "outcome": "On the lowest proposed path DFT couldn't converge this step's saddle, so the barrier is only an estimate, which may be too high or too low. The top is no stationary point: DFT relaxed it with its reacting coordinates held where PET-MAD's path was highest, and with springs on any other bond within the adsorbate that was about to part. Its distances from the slab were held too, as a first relaxation slid away from that point or was otherwise unsound. ", "reaction_energy_eV": {"rev-vdW-DF2": -1.49, "r²SCAN+rVV10": -1.59, "optB88-vdW": -1.37, "RPBE": -1.2, "range": "0.39 eV, 28% of their mean size (0.22 eV without RPBE)", "signs": "agree"}, "in_rev-vdW-DF2": {"apart": {"SiHCl3*": "H to 1 Rh", "Cl*": "Cl to 1 Si", "SiHCl2*": "Cl to 1 Si; Si to 2 Rh; H to 1 Rh"}, "at_the_top": {"bonds_to_the_slab_Å": {"Cl1–Si(s)": [2.63], "H3–Rh(s)": [1.9]}, "own_bonds_Å": {"Cl1–Si2": 2.14, "Si2–H3": 1.51, "Si2–Cl4": 2.04, "Si2–Cl5": 2.04}, "bader_charge_e": -0.05, "bader_charges_e": {"Cl1": -0.7, "Si2": 2.66, "H3": -0.56, "Cl4": -0.72, "Cl5": -0.73}, "work_function_eV": {"clean": 4.84, "with_it": 4.65}, "d_band_centre_of_the_bonded_atoms_when_clean_eV": -2.07, "largest_move_of_a_slab_atom_Å": 0.07, "wavenumbers_cm-1": "9 29 34 46 52 103 153 161 229 372 503 573 582 661 1934"}}, "notes": ["SiHCl3* is taken as it lands from the gas, with no full bond from its Si to the slab. A form with one may be much lower, and may be the one in which it lands on another face.", "In RPBE the reactant lies above the free molecule at this structure, so that method's rates here mean little."], "run_times": ["a search for a fragment's poses with the learned potential PET-MAD (101 atoms): 666 s on 16 vCPUs (AMD EPYC).", "a search for a step's saddles with the learned potential PET-MAD (101 atoms): 2,792 s on 16 vCPUs (AMD EPYC).", "rev-vdW-DF2 search for a saddle and its ends in our DFT code, with the learned potential PET-MAD choosing the steps, 2 runs (101 atoms): 415 to 3,513 s each on 16 vCPUs (AMD EPYC).", "rev-vdW-DF2 relaxation of a slab in our DFT code (96 atoms): 34 s on 16 vCPUs (AMD EPYC).", "rev-vdW-DF2 single point on a slab in our DFT code, with a search for lower electronic states, 3 runs (96 to 101 atoms): 30 to 402 s each on 16 vCPUs (AMD EPYC, Intel Xeon).", "r²SCAN+rVV10 single point on a slab in our DFT code, with a search for lower electronic states, 2 runs (96 to 101 atoms): 138 to 700 s each on 16 vCPUs (AMD EPYC, Intel Xeon).", "optB88-vdW single point on a slab in our DFT code, with a search for lower electronic states, 2 runs (96 to 101 atoms): 26 to 84 s each on 16 vCPUs (AMD EPYC, Intel Xeon).", "RPBE single point on a slab in our DFT code, with a search for lower electronic states, 2 runs (96 to 101 atoms): 19 to 32 s each on 16 vCPUs (AMD EPYC).", "searches for saddles and their ends with a learned potential, and not DFT (101 atoms): 13 s on one shared H100.", "rev-vdW-DF2 relaxation of a held top in our DFT code, with the learned potential PET-MAD choosing the steps (101 atoms): 74 s on 16 vCPUs (AMD EPYC).", "rev-vdW-DF2 force constants of an adsorbate by finite differences in our DFT code (101 atoms): 619 s on 16 vCPUs (AMD EPYC)."]}